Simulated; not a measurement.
{"formula": "NaBa4Ru3O12", "space_group": "P6_3mc", "property": "altermagnetism and spin splitting", "method": {"name": "r²SCAN", "program": "dft", "known_error": "Its classing of a given order agreed with a second analysis for all 137 antiferromagnets in our tests, and r²SCAN overstated the largest splitting by 40% in the one metal that we set against photoemission (Yang et al., arXiv:2405.12575)."}, "notes": ["The remaining notes are on the crystal's structure and ground state.", "r²SCAN can choose the wrong magnetic order, or give one to a crystal that really has none."], "caution": "The crystal's structure or ground state is in some doubt; see the notes after the results.", "values": {"is_altermagnet": true, "largest_spin_moment_within_a_sphere_μB": 1.41, "wave_type": "g", "mean_splitting_in_the_top_1_eV_of_filled_states_eV": 0.002, "mean_splitting_in_the_bottom_1_eV_of_empty_states_eV": 0.0, "largest_splitting_in_those_filled_states_eV": 0.019, "is_clearly_below_other_sorts_of_order": true, "best_other_order_less_best_altermagnet_meV_per_magnetic_atom": 5.8}, "structure": {"cell": {"a": 5.802, "c": 19.269}, "sites": [["Na", "2b", "1/3", "2/3", -0.0012], ["Ba", "2a", 0, 0, 0.0562], ["Ba", "2b", "1/3", "2/3", 0.1851], ["Ba", "2b", "1/3", "2/3", 0.4371], ["Ba", "2b", "1/3", "2/3", 0.8118], ["Ru", "2a", 0, 0, 0.2372], ["Ru", "2a", 0, 0, 0.3766], ["Ru", "2b", "1/3", "2/3", 0.6211], ["O", "6c", 0.1501, 0.8499, 0.3031], ["O", "6c", 0.1568, 0.8432, 0.9279], ["O", "6c", 0.1646, 0.8354, 0.6834], ["O", "6c", 0.4868, 0.5132, 0.5675]], "relaxed_in": "r²SCAN", "starting_structure": "a measured one from the Crystallography Open Database"}, "ground_state": {"method": "r²SCAN", "program": "dft", "energy_above_hull_meV_per_atom": 0, "magnetic_order": "antiferromagnetic"}, "notes_on_the_results": {"notes": ["In the calculated order, spins are opposed in all of the Ru1–Ru2 pairs at 2.69 Å. An element's sites are numbered as they come in the structure. The real crystal's pattern can be another.", "It is an altermagnet, of g-wave type. No translation or inversion takes one spin's atoms to the other's, but a sixfold screw rotation does. So the two spins' bands are split, with a sign that changes across four surfaces through Γ. Of the orders that were searched, the best that isn't an altermagnet lies 12 meV per Ru higher. An order that alternates from cell to cell is no altermagnet. For each of the 3 distinct ways to double the cell, the one that is most like this order was also run, with no atom moved from this order's own relaxed structure. The lowest of those, which alternates across the (001) planes, lies 5.8 meV per Ru higher. The energy that is given for the best other order counts the lowest of the doubled cells too.", "The splittings leave out spin–orbit coupling, and are between each band and the same band of the other spin at its k-point. A mean splitting is over a mesh of 251 k-points that is skewed to keep off the planes where symmetry allows no splitting. The largest splitting found in the top 1 eV of the filled states is 0.019 eV, between −0.65 and −0.63 eV from the valence top, at a point near k = (0.14, 0, 0.17). Bands are paired in order of energy, which understates a splitting where they cross. Here k is in the reciprocal axes of the conventional cell.", "The remaining notes are on the crystal's structure and ground state.", "Without a U, the gap in r²SCAN of a compound with moments on an open d shell can be several times too narrow.", "The ground state leaves out spin–orbit coupling, which is strong on Ru, and can change or remove the moments, and with them the order and any gap."]}, "run_times": {"this_property": ["r²SCAN single point with band energies (40 atoms, 98 k-points, bands at 125 k-points, spin-polarised): 3.3 min on 16 vCPUs (AMD EPYC).", "r²SCAN single point, 4 runs (spin-polarised): from 33 s (40 atoms, 72 k-points) to 2.0 min (80 atoms, 36 k-points) on 16 vCPUs (AMD EPYC), summing to 5.0 min.", "Together these used 2.2 vCPU-hours."]}}